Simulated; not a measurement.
{"formula": "Zr8C3ON4", "space_group": "R-3m", "property": "optical response and colour of a metal", "method": {"name": "r²SCAN", "program": "dft", "known_error": "In our tests on 21 metals, its reflectance near 633 nm missed the measured one by 4 percentage points in the median, but by 19 to 28 in copper, TiN and AuAl₂, and in an earlier test by 38 in VN."}, "notes": ["The spectrum is that of independent particles, without local fields or spin–orbit coupling. The free electrons' damping isn't calculated, but taken as 0.1 eV. The transitions between bands are smeared by 0.1 eV, and their lifetimes, which would smooth peaks and dips, are left out.", "A reflectance is a flat surface's at normal incidence, and the colour is that of its mirror reflection in daylight. They and ε are means over polarisations. The film is free-standing and has that mean ε, and the sunlight is AM1.5G. The sphere is far smaller than the wavelength, and a value for a range is a mean over photon energy. The dip is the lowest clear local minimum from 390 to 750 nm, and its place is only rough.", "The lowest plasmon is taken as the first energy at which ε₁ rises through zero with an ε₂ under 2, or under 5 if that zero is sharp. The strongest peak of energy loss can lie far higher."], "values": {"unscreened_plasma_energy_of_free_electrons_eV": 5.32, "least_unscreened_plasma_energy_over_polarisations_eV": 5.06, "polarisation_of_plasmon_and_onset": "along c", "lowest_plasmon_eV": 2.58, "interband_onset_eV": null, "width_of_clear_window_above_plasmon_eV": 0.0, "reflectance_percent": {"450 nm": 18, "550 nm": 59, "633 nm": 74, "650 nm": 75}, "permittivity_at_633_nm": {"ε1": -8.3, "ε2": 5.0}, "dip_in_reflectance": {"wavelength_nm": 430, "reflectance_percent": 17}, "interband_ε2": {"0.5 eV": 60, "0.75 eV": 51, "1 eV": 31, "1.25 eV": 14, "1.5 eV": 7.9, "2 eV": 4.3, "3 eV": 3.5, "5 eV": 7.1}, "plasmonic_quality_−ε1/ε2_at_633_nm": 1.7, "colour_CIELAB": {"L*": 81, "a*": 2, "b*": 48, "C*": 48}, "sunlight_absorbed_by_an_opaque_piece_percent": 33, "daylight_through_a_10_nm_film_percent": 64, "width_of_hyperbolic_range_eV": 0.0, "absorption_of_a_small_sphere_in_water_um2_per_um3": {"400 to 700 nm": 38, "700 to 1350 nm": 3.7}, "mean_interband_ε2_from_800_to_2500_nm": 32}, "structure": {"cell": {"a": 6.562, "c": 16.024}, "sites": [["Zr", "6c", 0, 0, 0.2495], ["Zr", "18h", 0.1614, 0.8386, 0.0826], ["C", "9d", 0.5, 0, 0.5], ["O", "3b", 0, 0, 0.5], ["N", "3a", 0, 0, 0], ["N", "9e", 0.5, 0, 0]], "relaxed_in": "r²SCAN", "starting_structure": "a calculated one from the Alexandria database"}, "ground_state": {"method": "r²SCAN", "program": "dft", "energy_above_hull_meV_per_atom": 20, "magnetic_order": "none"}, "notes_on_the_results": {"notes": ["The free electrons' plasma energy is 5.32 eV (5.1 across c and 5.8 along c). The plasmon is given for light polarised along c, where the crystal conducts best. With the transitions between bands, the lowest plasmon lies at 2.58 eV, where that polarisation's ε₁ rises through zero and ε₂, with the free electrons' part, is 2.4. With such a loss a zero counts only if its width is under a fifth of its energy, and this one's width is 0.51 eV. By axis, the lowest plasmons are: none under 8 eV (a zero at 2.61 eV is too damped) across c and 2.58 eV along c.", "Up to 8 eV, the mean ε₂ of the transitions between bands has a local peak of 9.4 at 5.6 eV. For light polarised along c, the ε₂ of the transitions between bands is already over 1 at 0.3 eV, the lowest energy that is looked at, so no onset is given. It is over 1 at the plasmon, so no clear window, in which it would stay under 1, opens there.", "At 633 nm, depending on the polarisation, it reflects 71% across c and 78% along c, a contrast of 6 points by the unrounded values.", "Between 0.5 and 5 eV, a small sphere of it in water absorbs with its most prominent peak at 2.31 eV, where its cross-section for each volume is 75 μm² per μm³ and ε is −2.9 + 2.5i for the polarisation that absorbs most. The sphere's plasmon needs ε₁ near −3.5 and a small ε₂."]}, "run_times": {"this_property": ["r²SCAN single point with independent-particle optics (16 atoms, 7×7×7 k-mesh, 174 bands, k·p interpolation between the k-points): 2.2 min on 4 vCPUs (AMD EPYC)."]}}